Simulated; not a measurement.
{"step": "SiBr3I* → SiBr3* + I*", "face": "Mo₅Si₃(110)", "about": "Part of a network of reactions for the thermal atomic layer deposition of Mo5Si3 on itself. The slab was cut from the crystal at rev-vdW-DF2's lattice (a = 9.661, c = 4.905 Å), and is 6.8 Å thick, with its lowest 39% of atoms held and Si outermost. In rev-vdW-DF2 it had the lowest surface energy of 18 endings of 3 low-index faces that aren't polar, each in its smallest cell, at chemical potentials midway between those of the film's equilibria with its two neighbouring solids. In rev-vdW-DF2's tests of this slab with Cl, CO and an adatom, a finer k-mesh than the energies' moved an energy of adsorption by up to 0.01 eV (0.7%), a wider cell (where the site was the same) by 0.010 eV (0.5%), and more held layers by 0.11 eV (5.8%), where the percentages are of those energies' mean size.", "method": "Plane-wave PAW DFT in our DFT code. rev-vdW-DF2 made the structures and vibrations, from starts that learned potentials proposed, and r²SCAN+rVV10, optB88-vdW and RPBE are single points on those structures. optB88-vdW is close kin to rev-vdW-DF2, so their agreement shows little, and RPBE has no dispersion, so it binds large fragments too weakly. A star marks what is adsorbed. Each fragment is alone in its cell on a clean face, where a film that grows is crowded and rough. Energies are electronic, with no zero-point energy unless they say so. The slab is Mo30Si24, with its lowest 21 atoms held, in a cell of 1.01 nm² by 25 Å, with a dipole correction. Its k-mesh is 2×2 shifted for structures and 3×3 for energies, which are extrapolated from a Gaussian smearing of 0.2 eV. Each energy had a search for lower electronic states. rev-vdW-DF2's also tested for a magnet, and the other methods have spin only where it found one. Wavenumbers are with the slab held still, so by the reduced mass the stretch of a bond to one of its atoms is too low, by up to about half where that atom is much the lighter. Reactants and products are each at their lowest found, and apart, from runs that aren't among those timed here. For a metal complex that any cycle doses, a whole silane, H2, O2, O3 and N2O, that is only among the forms in which it lands from the gas. Free molecules and solids were relaxed in rev-vdW-DF2 too, in cells and meshes of their own, and each method has one cutoff for them and the slab. Atoms count as bonded within 1.22 times the sum of their covalent radii plus 0.1 Å, and hollows of different stacking aren't told apart.", "search": "The learned potential PET-MAD began 18 scans and 40 guesses with the bonds half made, and refined the lowest, which it also tried at 24 other places. Another learned potential climbed from 32 copies of the lowest tops. DFT tried 4 of the lowest paths, and a lower one may exist. Moves between sites and conformers are taken to be faster than the step. One calculator jumped between all these structures, which is the likely cause of any warning on its trajectory's energy.", "known_errors": ["Against 15 barriers of small molecules on Ru, Rh, Ir and NiAl, derived from measurements (three are those of functionals that match molecular beams, one of them RPBE), the mean absolute error was 0.41 eV (46% of the mean size) in rev-vdW-DF2, 0.50 (55%) in r²SCAN+rVV10, 0.35 (39%) in optB88-vdW and 0.16 (18%) in RPBE. On average rev-vdW-DF2 put the 7 from the gas 0.56 eV (77%) too low, the 5 splittings on the surface 0.29 eV (31%) too low and the 3 recombinations 0.28 eV (22%) too high. In rev-vdW-DF2, 29 differences between them of over 0.2 eV (0.87 on average) were 58% off, and 86% had the right sign. So rev-vdW-DF2 missed our pass mark (0.2 eV and 25%, with differences under 50% off and 85% right in sign). RPBE met it. Trends between faces are barely tested. No measured case had a halogen, a precursor or a large ligand, or was on Mo or a silicide.", "A random 162 steps were searched again on PET-MAD alone, about three times as hard and from another seed. In rev-vdW-DF2 its top was over 0.1 eV lower (about 14% of a typical barrier) in 24, and that much higher in 11. Only 10 of the lower ones were converged saddles that lead to the products, and those were at most 0.5 eV lower.", "As a test of the program alone, VASP made r²SCAN+rVV10 single points on the same structures for 1099 steps of smaller fragments without spin. Its barriers differed from our DFT code's by a mean 0.004 eV (0.6% of their mean size), and by at most 0.03."], "outcome": "The top is a saddle that was converged on DFT's forces, with a negative curvature along its mode. DFT relaxations from its two sides gave the structures before and after it. Those could stop at 0.05 eV/Å, so either may be a shelf and no true minimum. It's the highest point of a path of several stages, not all of which DFT followed. The reactants are still whole on both sides of this saddle, so it only changes how they're bound. A further search went on from there towards the products, and its top lies 1.21 eV lower in rev-vdW-DF2.", "top_above_the_reactants_eV": {"rev-vdW-DF2": 0.1, "r²SCAN+rVV10": 0.18, "optB88-vdW": 0.08, "RPBE": 0.19, "range": "0.11 eV, 80% of their mean size (0.10 eV without RPBE)"}, "top_above_the_free_molecule_eV": {"rev-vdW-DF2": -0.69, "r²SCAN+rVV10": -0.59, "optB88-vdW": -0.77, "RPBE": 0.53, "range": "1.30 eV, 202% of their mean size (0.18 eV without RPBE)", "signs": "differ, but only by RPBE's"}, "reaction_energy_eV": {"rev-vdW-DF2": -1.96, "r²SCAN+rVV10": -1.81, "optB88-vdW": -1.88, "RPBE": -1.07, "range": "0.89 eV, 53% of their mean size (0.15 eV without RPBE)", "signs": "agree"}, "rates": {"about": "By transition-state theory, at kT/h over the highest in free energy of the top and the two sides, with no tunnelling, diffusion or count of equivalent paths. Where two fragments meet, a constant is per site, and is to be multiplied by both coverages. The adsorbate's atoms vibrate harmonically on a rigid slab, with imaginary modes and those under 50 cm⁻¹ raised to that, which understates the entropy of what is loosely bound.", "°C": [200, 300, 400], "forward": {"rev-vdW-DF2_zero_point_change_to_the_top_eV": -0.01, "rev-vdW-DF2_prefactor_over_the_top_at_300_°C_per_s": "2.7e+12", "log10_rate_constant_per_s": {"rev-vdW-DF2": [11.5, 11.7, 11.8], "r²SCAN+rVV10": [10.6, 11.0, 11.2], "optB88-vdW": [11.7, 11.9, 12.0], "RPBE": [10.5, 10.9, 11.1], "range": [1.2, 1.0, 0.9], "range_without_RPBE": [1.1, 0.9, 0.8]}}, "backward": {"rev-vdW-DF2_zero_point_change_to_the_top_eV": 0.01, "rev-vdW-DF2_prefactor_over_the_top_at_300_°C_per_s": "9.4e+12", "log10_rate_constant_per_s": {"rev-vdW-DF2": [-9.0, -5.1, -2.5], "r²SCAN+rVV10": [-8.3, -4.6, -2.0], "optB88-vdW": [-8.0, -4.3, -1.7], "RPBE": [-0.5, 1.9, 3.5], "range": [8.5, 7.0, 6.0], "range_without_RPBE": [1.0, 0.8, 0.8]}}, "from_the_gas": {"about": "Of an ideal gas that is trapped at every collision, and then either leaves or takes this step, on 15 sites a nm².", "collisions_per_site_and_s_at_10_Pa": [4100.0, 3700.0, 3400.0], "log10_chance_per_collision": {"rev-vdW-DF2": [0.0, 0.0, -0.2], "r²SCAN+rVV10": [0.0, -0.2, -0.6], "optB88-vdW": [0.0, 0.0, 0.0], "RPBE": [-10.8, -9.6, -8.8], "range": [10.8, 9.6, 8.8], "range_without_RPBE": [0.0, 0.2, 0.6]}}}, "in_rev-vdW-DF2": {"apart": {"SiBr3I*": "I to 2 Mo", "SiBr3*": "Br to 2 Mo (×2); Si to 1 Si", "I*": "I to 2 Mo"}, "along_the_path": {"before": {"eV_against_the_top_on_the_structures_mesh": -0.07, "parting_Si2–I5_Å": 2.67, "bonded": "I to 2 Mo"}, "top": {"eV_against_the_top_on_the_structures_mesh": 0.0, "parting_Si2–I5_Å": 2.86, "bonded": "I to 2 Mo"}, "after": {"eV_against_the_top_on_the_structures_mesh": -1.65, "parting_Si2–I5_Å": 2.8, "bonded": "Si to 1 Si; Br to 2 Mo; I to 2 Mo"}}, "at_the_top": {"bonds_to_the_slab_Å": {"I5–Mo(s)": [2.77, 2.78]}, "own_bonds_Å": {"Br1–Si2": 2.25, "Si2–Br3": 2.29, "Si2–Br4": 2.25, "Si2–I5": 2.86}, "bader_charge_e": -0.29, "bader_charges_e": {"Br1": -0.61, "Si2": 1.72, "Br3": -0.59, "Br4": -0.61, "I5": -0.2}, "work_function_eV": {"clean": 4.92, "with_it": 4.88}, "d_band_centre_of_the_bonded_atoms_when_clean_eV": -0.32, "largest_move_of_a_slab_atom_Å": 0.12, "wavenumbers_cm-1": "29i 10 14 26 34 41 58 85 88 91 126 140 315 392 419", "structure_Å": "Br1 0.00 0.00 4.86; Si2 1.22 0.53 3.04; Br3 2.36 -1.35 2.41; Br4 2.74 2.08 3.61; I5 -0.66 2.04 1.50; Mo(s) 0.43 2.90 -0.89; Mo(s) -1.45 0.88 -0.89"}}, "notes": ["SiBr3I* is taken as it lands from the gas, with no full bond from its Si to the slab. A form with one may be much lower, and may be the one in which it lands on another face.", "In RPBE the reactant lies above the free molecule at this structure, so that method's rates here mean little."], "run_times": ["a search for a fragment's poses with the learned potential PET-MAD (59 atoms): 444 s on 16 vCPUs (AMD EPYC).", "a search for a step's saddles with the learned potential PET-MAD, 2 runs (59 atoms): 568 to 1,396 s each on 16 vCPUs (AMD EPYC).", "rev-vdW-DF2 search for a saddle and its ends in our DFT code, with the learned potential PET-MAD choosing the steps, 3 runs (59 atoms): 279 to 477 s each on 16 vCPUs (AMD EPYC).", "rev-vdW-DF2 relaxation of a slab in our DFT code (54 atoms): 20 s on 16 vCPUs (AMD EPYC).", "rev-vdW-DF2 single point on a slab in our DFT code, with a search for lower electronic states, 3 runs (54 to 59 atoms): 17 to 326 s each on 16 vCPUs (AMD EPYC, Intel Xeon).", "r²SCAN+rVV10 single point on a slab in our DFT code, with a search for lower electronic states, 2 runs (54 to 59 atoms): 51 to 108 s each on 16 vCPUs (AMD EPYC, Intel Xeon).", "optB88-vdW single point on a slab in our DFT code, with a search for lower electronic states, 2 runs (54 to 59 atoms): 41 to 94 s each on 16 vCPUs (Intel Xeon).", "RPBE single point on a slab in our DFT code, with a search for lower electronic states, 2 runs (54 to 59 atoms): 29 to 41 s each on 16 vCPUs (AMD EPYC, Intel Xeon).", "searches for saddles and their ends with a learned potential, and not DFT (59 atoms): 22 s on one shared H100.", "rev-vdW-DF2 force constants of an adsorbate by finite differences in our DFT code (59 atoms): 408 s on 16 vCPUs (Intel Xeon)."]}